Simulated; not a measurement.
{"formula": "PtSb2", "space_group": "Pa-3", "property": "sound and Debye temperature", "units": {"Debye temperature": "K", "longitudinal speed of sound": "km/s", "transverse speed of sound": "km/s"}, "notes": ["The starting structure is a measured one from the Crystallography Open Database, with 12 atoms in the primitive cell.", "A method without structure_from relaxed the crystal itself. Its time sums all of its runs on this crystal, with any search of magnetic orders. A method with structure_from starts from that ground state, whose runs its time leaves out, and so does one with relaxed_again_from, which then relaxes the crystal by its own method. Runs on elements and free atoms, which many crystals share, are mostly left out too. Machines differ, so like runs' times can differ severalfold. K-points are counted before symmetry."], "caution": "Some of these results are doubtful; see the notes after them.", "calculated": {"the local density approximation": [{"method": "LDA, from the elastic constants", "program": "our DFT code", "structure_from": "LDA", "calculation": "Christoffel's equation for sound", "values": {"longitudinal speed of sound": 4.44, "transverse speed of sound": 2.46, "Debye temperature": 289}, "vCPU_hours": 2.5, "longest_run": "Our DFT code, LDA relaxation in a fixed cell for the elastic constants (12 atoms, 11×11×11 k-mesh, 4 steps): 5.4 min on 16 vCPUs (Intel Xeon)"}], "GGAs": [{"method": "AM05, from the elastic constants", "program": "VASP 6.6.1", "structure_from": "AM05", "calculation": "Christoffel's equation for sound", "values": {"longitudinal speed of sound": 4.34, "transverse speed of sound": 2.41, "Debye temperature": 281}}, {"method": "BLYP, from the elastic constants", "program": "our DFT code", "structure_from": "BLYP", "calculation": "Christoffel's equation for sound", "values": {"longitudinal speed of sound": 3.83, "transverse speed of sound": 2.17, "Debye temperature": 243}, "vCPU_hours": 2.6, "longest_run": "Our DFT code, BLYP relaxation in a fixed cell for the elastic constants (12 atoms, 10×10×10 k-mesh, 5 steps): 5.9 min on 16 vCPUs (Intel Xeon)"}, {"method": "PBE, from the elastic constants", "program": "our DFT code", "structure_from": "PBE", "calculation": "Christoffel's equation for sound", "values": {"longitudinal speed of sound": 4.16, "transverse speed of sound": 2.33, "Debye temperature": 267}, "vCPU_hours": 0.76, "longest_run": "Our DFT code, PBE relaxation in a fixed cell for the elastic constants (12 atoms, 11×11×11 k-mesh, 4 steps): 88 s on 16 vCPUs (AMD EPYC)"}, {"method": "PBEsol, from the elastic constants", "program": "our DFT code", "structure_from": "PBEsol", "calculation": "Christoffel's equation for sound", "values": {"longitudinal speed of sound": 4.36, "transverse speed of sound": 2.42, "Debye temperature": 282}, "vCPU_hours": 1.7, "longest_run": "Our DFT code, PBEsol relaxation in a fixed cell for the elastic constants (12 atoms, 11×11×11 k-mesh, 4 steps): 3.1 min on 16 vCPUs (Intel Xeon)"}, {"method": "revPBE, from the elastic constants", "program": "our DFT code", "structure_from": "revPBE", "calculation": "Christoffel's equation for sound", "values": {"longitudinal speed of sound": 4.09, "transverse speed of sound": 2.29, "Debye temperature": 262}, "vCPU_hours": 1.6, "longest_run": "Our DFT code, revPBE relaxation in a fixed cell for the elastic constants (12 atoms, 11×11×11 k-mesh, 4 steps): 3.1 min on 16 vCPUs (Intel Xeon)"}, {"method": "RPBE, from the elastic constants", "program": "our DFT code", "structure_from": "RPBE", "calculation": "Christoffel's equation for sound", "values": {"longitudinal speed of sound": 4.06, "transverse speed of sound": 2.28, "Debye temperature": 260}, "vCPU_hours": 1.2, "longest_run": "Our DFT code, RPBE relaxation in a fixed cell for the elastic constants (12 atoms, 11×11×11 k-mesh, 4 steps): 2.3 min on 16 vCPUs (AMD EPYC)"}], "GGAs with dispersion forces": [{"method": "BEEF-vdW, from the elastic constants", "program": "VASP 6.6.1", "structure_from": "BEEF-vdW", "calculation": "Christoffel's equation for sound", "values": {"longitudinal speed of sound": 3.94, "transverse speed of sound": 2.2, "Debye temperature": 250}}, {"method": "optB86b-vdW, from the elastic constants", "program": "VASP 6.6.1", "structure_from": "optB86b-vdW", "calculation": "Christoffel's equation for sound", "values": {"longitudinal speed of sound": 4.23, "transverse speed of sound": 2.35, "Debye temperature": 272}}, {"method": "optB88-vdW, from the elastic constants", "program": "VASP 6.6.1", "structure_from": "optB88-vdW", "calculation": "Christoffel's equation for sound", "values": {"longitudinal speed of sound": 4.12, "transverse speed of sound": 2.3, "Debye temperature": 263}}, {"method": "PBE+D3, from the elastic constants", "program": "our DFT code", "structure_from": "PBE+D3", "calculation": "Christoffel's equation for sound", "values": {"longitudinal speed of sound": 4.32, "transverse speed of sound": 2.4, "Debye temperature": 279}, "vCPU_hours": 0.68, "longest_run": "Our DFT code, PBE+D3 relaxation in a fixed cell for the elastic constants (12 atoms, 11×11×11 k-mesh, 4 steps): 78 s on 16 vCPUs (AMD EPYC)"}, {"method": "rev-vdW-DF2, from the elastic constants", "program": "VASP 6.6.1", "structure_from": "rev-vdW-DF2", "calculation": "Christoffel's equation for sound", "values": {"longitudinal speed of sound": 4.2, "transverse speed of sound": 2.34, "Debye temperature": 270}}, {"method": "revPBE+D3, from the elastic constants", "program": "our DFT code", "structure_from": "revPBE+D3", "calculation": "Christoffel's equation for sound", "values": {"longitudinal speed of sound": 4.38, "transverse speed of sound": 2.42, "Debye temperature": 284}, "vCPU_hours": 0.86, "longest_run": "Our DFT code, revPBE+D3 relaxation in a fixed cell for the elastic constants (12 atoms, 11×11×11 k-mesh, 4 steps): 98 s on 16 vCPUs (AMD EPYC)"}, {"method": "rVV10, from the elastic constants", "program": "VASP 6.6.1", "structure_from": "rVV10", "calculation": "Christoffel's equation for sound", "values": {"longitudinal speed of sound": 4.03, "transverse speed of sound": 2.25, "Debye temperature": 255}}, {"method": "vdW-DF-cx, from the elastic constants", "program": "VASP 6.6.1", "structure_from": "vdW-DF-cx", "calculation": "Christoffel's equation for sound", "values": {"longitudinal speed of sound": 4.3, "transverse speed of sound": 2.38, "Debye temperature": 277}}, {"method": "vdW-DF2, from the elastic constants", "program": "VASP 6.6.1", "structure_from": "vdW-DF2", "calculation": "Christoffel's equation for sound", "values": {"longitudinal speed of sound": 3.64, "transverse speed of sound": 2.04, "Debye temperature": 224}}, {"method": "vdW-DF3-opt2, from the elastic constants", "program": "VASP 6.6.1", "structure_from": "vdW-DF3-opt2", "calculation": "Christoffel's equation for sound", "values": {"longitudinal speed of sound": 4.22, "transverse speed of sound": 2.35, "Debye temperature": 271}}], "meta-GGAs": [{"method": "LAK, from the elastic constants", "program": "VASP 6.6.1", "structure_from": "LAK", "calculation": "Christoffel's equation for sound", "values": {"longitudinal speed of sound": 4.17, "transverse speed of sound": 2.47, "Debye temperature": 279}}, {"method": "MS2, from the elastic constants", "program": "VASP 6.6.1", "structure_from": "MS2", "calculation": "Christoffel's equation for sound", "values": {"longitudinal speed of sound": 4.43, "transverse speed of sound": 2.49, "Debye temperature": 291}}, {"method": "OFR2, from the elastic constants", "program": "VASP 6.6.1", "structure_from": "OFR2", "calculation": "Christoffel's equation for sound", "values": {"longitudinal speed of sound": 4.44, "transverse speed of sound": 2.53, "Debye temperature": 294}}, {"method": "r²SCAN+D3, from the elastic constants", "program": "our DFT code", "structure_from": "r²SCAN+D3", "calculation": "Christoffel's equation for sound", "values": {"longitudinal speed of sound": 4.54, "transverse speed of sound": 2.61, "Debye temperature": 304}, "vCPU_hours": 2.7, "longest_run": "Our DFT code, r²SCAN+D3 relaxation in a fixed cell for the elastic constants (12 atoms, 11×11×11 k-mesh, 4 steps): 5.6 min on 16 vCPUs (Intel Xeon)"}, {"method": "r²SCAN+D4, from the elastic constants", "program": "our DFT code", "structure_from": "r²SCAN+D4", "calculation": "Christoffel's equation for sound", "values": {"longitudinal speed of sound": 4.52, "transverse speed of sound": 2.6, "Debye temperature": 302}, "vCPU_hours": 3.4, "longest_run": "Our DFT code, r²SCAN+D4 relaxation in a fixed cell for the elastic constants (12 atoms, 11×11×11 k-mesh, 4 steps): 6.3 min on 16 vCPUs (Intel Xeon)"}, {"method": "r²SCAN+rVV10, from the elastic constants", "program": "our DFT code", "structure_from": "r²SCAN+rVV10", "calculation": "Christoffel's equation for sound", "values": {"longitudinal speed of sound": 4.53, "transverse speed of sound": 2.6, "Debye temperature": 302}, "vCPU_hours": 2.8, "longest_run": "Our DFT code, r²SCAN+rVV10 relaxation in a fixed cell for the elastic constants (12 atoms, 11×11×11 k-mesh, 4 steps): 5.8 min on 16 vCPUs (Intel Xeon)"}, {"method": "r²SCAN, from the elastic constants", "program": "our DFT code", "structure_from": "r²SCAN", "calculation": "Christoffel's equation for sound", "values": {"longitudinal speed of sound": 4.47, "transverse speed of sound": 2.58, "Debye temperature": 298}, "vCPU_hours": 1.7, "longest_run": "Our DFT code, r²SCAN relaxation in a fixed cell for the elastic constants (12 atoms, 11×11×11 k-mesh, 4 steps): 3.4 min on 16 vCPUs (AMD EPYC)"}, {"method": "r²SCAN, from the elastic constants", "program": "VASP 6.6.1", "structure_from": "r²SCAN", "calculation": "Christoffel's equation for sound", "values": {"longitudinal speed of sound": 4.47, "transverse speed of sound": 2.58, "Debye temperature": 299}}, {"method": "SCAN, from the elastic constants", "program": "VASP 6.6.1", "structure_from": "SCAN", "calculation": "Christoffel's equation for sound", "values": {"longitudinal speed of sound": 4.54, "transverse speed of sound": 2.61, "Debye temperature": 304}}], "hybrid functionals": [{"method": "B3LYP, from the polycrystal's moduli", "program": "our DFT code", "structure_from": "B3LYP", "calculation": "small strains in a hybrid", "notes": ["Our DFT code strained the relaxed crystal in B3LYP. Its stresses are corrected for a coarse k-mesh by runs of r²SCAN.", "With unscreened exchange a metal's shear constants may be further off."], "caution": "Some of these results are doubtful; see the notes after them.", "values": {"Debye temperature": 282}, "vCPU_hours": 4.7, "longest_run": "Our DFT code, B3LYP single point for the elastic constants (12 atoms, 54 k-points): 3.7 min on 16 vCPUs (Intel Xeon)", "notes_on_the_results": {"notes": ["With 54 k-points on the coarse mesh in place of 32, the bulk and shear moduli are 98.8 and 63.4 GPa, and single strains' stiffnesses move by up to 5%."]}}, {"method": "HSE06+D3, from the polycrystal's moduli", "program": "our DFT code", "structure_from": "HSE06+D3", "calculation": "small strains in HSE06", "notes": ["Our DFT code strained the relaxed crystal in HSE06+D3. Its stresses aren't corrected for its coarse k-mesh, since r²SCAN may not hold this insulator's state."], "values": {"Debye temperature": 320}, "vCPU_hours": 2.9, "longest_run": "Our DFT code, HSE06+D3 relaxation in a fixed cell for the elastic constants (12 atoms, 32 k-points, 5 steps): 5.5 min on 16 vCPUs (Intel Xeon)"}, {"method": "HSE06, from the polycrystal's moduli", "program": "our DFT code", "structure_from": "HSE06", "calculation": "small strains in HSE06", "notes": ["Our DFT code strained the relaxed crystal in HSE06. Its stresses are corrected for a coarse k-mesh by runs of r²SCAN."], "caution": "Some of these results are doubtful; see the notes after them.", "values": {"Debye temperature": 308}, "vCPU_hours": 5.3, "longest_run": "Our DFT code, r²SCAN relaxation in a fixed cell for the elastic constants (12 atoms, 9×9×9 k-mesh, 4 steps): 5.4 min on 16 vCPUs (Intel Xeon)", "notes_on_the_results": {"notes": ["With 54 k-points on the coarse mesh in place of 32, the bulk and shear moduli are 124 and 75.1 GPa, and single strains' stiffnesses move by up to 1%."]}}, {"method": "HSEsol, from the polycrystal's moduli", "program": "our DFT code", "structure_from": "HSEsol", "calculation": "small strains in a hybrid", "caution": "Some of these results are doubtful; see the notes after them.", "values": {"Debye temperature": 315}, "vCPU_hours": 3.0, "longest_run": "Our DFT code, HSEsol relaxation in a fixed cell for the elastic constants (12 atoms, 32 k-points, 4 steps): 4.3 min on 16 vCPUs (Intel Xeon)", "notes_on_the_results": {"notes": ["Our DFT code strained the relaxed crystal in HSEsol. Its stresses aren't corrected for its coarse k-mesh, since r²SCAN's gap is so narrow that a strain may close it."]}}, {"method": "PBE0, from the polycrystal's moduli", "program": "our DFT code", "structure_from": "PBE0", "calculation": "small strains in a hybrid", "notes": ["Our DFT code strained the relaxed crystal in PBE0. Its stresses are corrected for a coarse k-mesh by runs of r²SCAN.", "With unscreened exchange a metal's shear constants may be further off."], "caution": "Some of these results are doubtful; see the notes after them.", "values": {"Debye temperature": 321}, "vCPU_hours": 4.0, "longest_run": "Our DFT code, PBE0 relaxation in a fixed cell for the elastic constants (12 atoms, 32 k-points, 4 steps): 3.2 min on 16 vCPUs (AMD EPYC)", "notes_on_the_results": {"notes": ["With 54 k-points on the coarse mesh in place of 32, the bulk and shear moduli are 127 and 80.4 GPa, and single strains' stiffnesses move by up to 2%."]}}, {"method": "r²SCAN0, from the polycrystal's moduli", "program": "our DFT code", "structure_from": "r²SCAN0", "calculation": "small strains in a hybrid", "caution": "Some of these results are doubtful; see the notes after them.", "values": {"Debye temperature": 328}, "vCPU_hours": 2.3, "longest_run": "Our DFT code, r²SCAN0 relaxation in a fixed cell for the elastic constants (12 atoms, 32 k-points, 4 steps): 3.9 min on 16 vCPUs (AMD EPYC)", "notes_on_the_results": {"notes": ["Our DFT code strained the relaxed crystal in r²SCAN0. Its stresses aren't corrected for its coarse k-mesh, since r²SCAN's gap is so narrow that a strain may close it."]}}, {"method": "r²SCANh, from the polycrystal's moduli", "program": "our DFT code", "structure_from": "r²SCANh", "calculation": "small strains in a hybrid", "notes": ["Our DFT code strained the relaxed crystal in r²SCANh. Its stresses are corrected for a coarse k-mesh by runs of r²SCAN.", "With unscreened exchange a metal's shear constants may be further off."], "caution": "Some of these results are doubtful; see the notes after them.", "values": {"Debye temperature": 312}, "vCPU_hours": 5.3, "longest_run": "Our DFT code, r²SCANh relaxation in a fixed cell for the elastic constants (12 atoms, 32 k-points, 3 steps): 6.8 min on 16 vCPUs (AMD EPYC)", "notes_on_the_results": {"notes": ["With 54 k-points on the coarse mesh in place of 32, the bulk and shear moduli are 124 and 76.9 GPa, and single strains' stiffnesses move by up to 1%."]}}]}, "notes_on_the_results": {"notes_on_several_methods": [{"methods": ["B3LYP, from the polycrystal's moduli", "HSE06, from the polycrystal's moduli", "PBE0, from the polycrystal's moduli", "r²SCANh, from the polycrystal's moduli"], "note": "r²SCAN has next to no gap there, so that correction is rough."}]}}